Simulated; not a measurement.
{"formula": "RbMnBi", "space_group": "P4/nmm", "property": "magnetic ordering temperature, exchange couplings and magnons", "method": {"name": "r²SCAN linear response, with a classical Monte Carlo", "program": "The DFT code and UppASD 6.0.2"}, "notes": ["The spins are turned slightly, with all the electrons free to relax, and the energy is mapped on E = −Σ J e·e over pairs of unit vectors, so a positive J favours parallel spins.", "The magnons are from linear spin-wave theory without anisotropy.", "The Curie–Weiss temperature is much rougher than an ordering temperature, and can have the wrong sign where couplings compete.", "A coupling's neighbours are the number of such pairs that an atom of its first site has, on average.", "With the same couplings, quantum spins S would have mean-field and Curie–Weiss temperatures (S + 1)/S times as large as these classical ones.", "The values leave out spin–orbit coupling.", "The remaining notes are on the crystal's structure and ground state.", "The ground state's two gaps alone don't show whether spin–orbit coupling has inverted the bands.", "Without spin–orbit coupling, the gap in r²SCAN+rVV10 of a compound of Pb, Bi or Po can be far wider than the real one, as it is in PbTe and Bi₂Te₃.", "With spin–orbit coupling a gap in r²SCAN+rVV10 is usually too narrow, unless the bands are inverted, so it needn't be nearer the real one than the gap without.", "r²SCAN+rVV10 can choose the wrong magnetic order, or give one to a crystal that really has none."], "caution": "Some of these results are doubtful; see the notes after them.", "structure": {"origin_choice": 2, "cell": {"a": 4.796, "c": 8.574}, "sites": [["Rb", "2c", 0.25, 0.25, 0.349], ["Mn", "2a", 0.75, 0.25, 0], ["Bi", "2c", 0.25, 0.25, 0.8129]], "relaxed_in": "r²SCAN+rVV10", "starting_structure": "a calculated one from the Materials Project"}, "values": {"neel_temperature_K": 227, "mean_field_temperature_K": 631, "curie_weiss_temperature_K": -1020, "model_keeps_the_order": true, "magnon_bandwidth_meV": 69, "fastest_magnon_speed_km_per_s": 23, "slowest_magnon_speed_km_per_s": 4.5, "mean_spins_with_what_they_induce_μB": {"Mn": 4.77}, "chief_couplings": [{"pair": "Mn–Mn", "distance_Å": 3.39, "neighbours": 4, "spins": "opposed", "J_meV": -53.2}, {"pair": "Mn–Mn", "distance_Å": 4.8, "neighbours": 4, "spins": "parallel", "J_meV": -12.2}, {"pair": "Mn–Mn", "distance_Å": 7.58, "neighbours": 8, "spins": "opposed", "J_meV": 0.09}, {"pair": "Mn–Mn", "distance_Å": 10.93, "neighbours": 8, "spins": "opposed", "J_meV": -0.13}]}, "measured": ["The measured magnetic order is antiferromagnetic, in a pattern that doubles the cell along c, by neutron diffraction (Schucht et al., Zeitschrift für anorganische und allgemeine Chemie, 1999).", "A real order can be non-collinear, or repeat over a longer distance than any of the few arrangements that are calculated."], "ground_state": {"method": "r²SCAN+rVV10", "program": "dft", "energy_above_hull_meV_per_atom": 0, "magnetic_order": "antiferromagnetic"}, "notes_on_the_results": {"notes": ["In this calculation it is an insulator.", "All of one atom's couplings add up to: Mn +163 meV. In such a sum each counts as positive where it favours this order. The model fades them out between 7 and 14 Å, and each sum is of the faded ones, though the chief couplings are given whole. In the model, parallel spins lie 213 meV per spin above this order, with the structure held.", "In the model this order is stable against every small turn, so no spiral, canting or other order lies lower.", "In one direction its order has next to no stiffness, since its layers or chains are hardly coupled or since couplings cancel, and a lone layer or chain of such spins never quite orders. So the Monte Carlo's figure is only an estimate: the temperature at which the order spreads across the finite sample that was simulated, or across one of its layers. Whether and where the real crystal orders would depend on its anisotropy and on quantum fluctuations, which are left out.", "The response is on a k-mesh of 98 points, with a smearing of 0.05 eV.", "For Cr, Mn, Fe and Ni, r²SCAN's couplings are usually too strong (judging by Alaei et al., arXiv:2504.15764). Classical spins order too low, which partly hides that in the temperature."]}, "run_times": {"this_property": ["r²SCAN single point (12 atoms, 36 k-points, spin-polarised, light settings): 11 s on 4 vCPUs (AMD EPYC).", "r²SCAN single point with exchange couplings (12 atoms, 98 k-points, spin-polarised): 7.5 min on 16 vCPUs (Intel Xeon).", "UppASD, classical Heisenberg Monte Carlo temperature scan with the model's ground state and spin waves (4 spins and 260 couplings per cell, supercells of some thousands of spins): 7.4 min on 2 vCPUs (AMD EPYC).", "Together these used 2.3 vCPU-hours."]}}